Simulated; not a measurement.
{"formula": "CeIrIn", "space_group": "P-62m", "property": "magnetic ground state among collinear orders", "method": {"name": "r²SCAN", "program": "dft", "known_error": "On compounds of Ce, Yb and the actinides in our tests, it told rightly whether a magnet has a net moment or is an antiferromagnet in 29 of 41, and gave moments to 30 of 43 that have no magnetic order."}, "notes": ["The moments are spins alone, and a site's is that within a sphere whose radius is about 0.4 of its atom's shortest bond.", "A label such as Ir1 counts that element's sites, in the structure's order.", "The values with spin–orbit coupling rest on a further run, with no atom moved and the spins started along c. All the others leave it out.", "r²SCAN leaves the 4f electron of trivalent Ce at the Fermi level, which can make an insulator a metal. A partly filled 4f shell has several states in r²SCAN, and a calculation can end in one that is up to 0.1 eV per atom above the lowest.", "The moment on Ce is the spin alone, without the orbital moment, which opposes the spin and is usually larger."], "caution": "Some of these results are doubtful; see the notes after them.", "structure": {"cell": {"a": 7.535, "c": 4.002}, "sites": [["Ce", "3f", 0.4129, 0, 0], ["Ir", "1a", 0, 0, 0], ["Ir", "2d", "1/3", "2/3", 0.5], ["In", "3g", 0.7496, 0, 0.5]], "relaxed_in": "r²SCAN", "starting_structure": "a calculated one from the Materials Project"}, "values": {"magnetic_order": "antiferromagnetic", "kind_of_order_is_decided_in_this_method": false, "net_moment_μB_per_formula_unit": 0.0, "site_moments_μB": {"Ce": [0.46, -0.46, 0.43, -0.43], "Ir1": [0.04, -0.04]}, "with_spin_orbit": {"sizes_of_spin_moments_μB": {"Ce": {"from": 0.12, "to": 0.26}}}, "without_it_on_the_same_k_points": {"sizes_of_spin_moments_μB": {"Ce": 0.45}}, "list_of_orders": [{"order": "the ground state's order (spins opposed in 2/3 of the Ce–Ce pairs at 3.94 Å, all at 4.00 Å and none at 5.39 Å)", "energy_meV_per_magnetic_atom": -0.1}, {"order": "parallel spins", "energy_meV_per_magnetic_atom": 0}, {"order": "spins opposed in 2/3 of the Ce–Ce pairs at 3.94 Å, all at 4.00 Å and 2/3 at 5.39 Å", "energy_meV_per_magnetic_atom": 1.1}, {"order": "spins opposed in 2/3 of the Ce–Ce pairs at 3.94 Å, none at 4.00 Å and none at 5.39 Å (0.3 μB on Ce)", "energy_meV_per_magnetic_atom": 2.5}]}, "ground_state": {"method": "r²SCAN", "program": "dft", "energy_above_hull_meV_per_atom": 0}, "notes_on_the_results": {"notes": ["By their coarse meshes of k-points, the list's energies can be several meV off.", "The magnetic order is undecided, since the lowest states are too close to rank with confidence. One of them has a net moment of 0.4 μB per formula unit, and the values are for another. Spins are opposed in 2/3 of the Ce–Ce pairs at 3.94 Å and in all at 4.00 Å. DFT often gives a metal weak moments that the real one lacks, so this one's may not be real.", "This is the lowest state found from seven collinear starts. The list's distances and energies, per Ce, are from rougher runs with fewer k-points, on the structure relaxed from parallel spins. With the full k-points, and relaxed only where that promised a gain, this state lies 1.6 meV per Ce below parallel spins. Relaxing this order promised next to no gain, so its structure is the one to which the parallel start relaxed. The list leaves out further states, from +3.7 up."]}}